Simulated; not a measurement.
{"formula": "Ca3WO5Cl2", "space_group": "Pnma", "property": "refractive index and optical absorption", "method": {"name": "r²SCAN by independent particles, moved to HSE06's gap, without excitons, local fields, phonons or spin–orbit coupling", "program": "dft", "known_error": "In our tests on 54 crystals with direct gaps over 1.2 eV, it missed the refractive index measured below the gap by 3% on average, while Abbe numbers were about a quarter too high, and absorption near the edge was often only half the measured."}, "notes": ["If p, d or f levels of W form a band edge, spin–orbit coupling mixes them, which can brighten a weak or forbidden transition, though not one that parity forbids, and can shrink the spread between polarisations.", "The onsets share the error of HSE06's gap. In our tests on 35 oxides of early transition metals to which it gave over 4 eV, HSE06's gap was always wider than the measured one, mostly an edge of absorption, by 1.0 eV on average.", "The remaining notes are on the crystal's structure and ground state.", "In a wide-gap oxide of Ti, V, Nb, Ta, Mo or W, the gap in r²SCAN is typically 0 to 15% below the measured edge of absorption, by our tests."], "structure": {"cell": {"a": 11.822, "b": 5.588, "c": 11.127}, "sites": [["Ca", "4c", 0.1394, 0.25, 0.1654], ["Ca", "4c", 0.1659, 0.25, 0.6686], ["Ca", "4c", 0.3403, 0.25, 0.9189], ["W", "4c", 0.3092, 0.25, 0.4148], ["O", "4c", 0.456, 0.25, 0.4101], ["O", "8d", 0.2357, 0.5181, 0.0315], ["O", "8d", 0.2403, 0.5228, 0.8001], ["Cl", "4c", 0.0236, 0.25, 0.4153], ["Cl", "4c", 0.4659, 0.25, 0.7122]], "relaxed_in": "r²SCAN", "starting_structure": "a calculated one from the Materials Project"}, "values": {"refractive_index_at_long_wavelengths": 1.84, "electronic_permittivity": 3.39, "refractive_index_at_589_nm": 1.87, "refractive_index_at_589_nm_by_polarisation": {"along a": 1.86, "along b": 1.88, "along c": 1.88}, "birefringence_at_long_wavelengths": 0.012, "birefringence_at_589_nm": 0.017, "abbe_number": 40, "onset_of_direct_absorption_at_1_per_μm_eV": 5.34, "onset_above_band_gap_eV": 0.29, "onset_of_direct_absorption_at_10_per_μm_eV": 5.59, "direct_absorption_at_589_nm_per_μm": 0, "efficiency_of_an_ideal_solar_cell_0.5_μm_thick_by_direct_absorption_percent": 0.0}, "ground_state": {"method": "r²SCAN", "program": "dft", "energy_above_hull_meV_per_atom": 0, "magnetic_order": "none"}, "notes_on_the_results": {"notes": ["Every transition is moved up by 1.12 eV, which makes the least direct gap 5.04 eV, as in HSE06. That is also its band gap.", "The transition across r²SCAN's least direct gap, at Γ, is forbidden or nearly so: its Kane energy 2|p|²/m is under 0.01 eV. The first transition at that point whose mean Kane energy is 1 eV or more lies 0.56 eV higher.", "Some polarisation reaches 1 per μm at 5.31 eV, and at 5.84 eV all of them do, a spread of 0.53 eV. By axis, it is first reached at 5.84 eV along a, 5.31 eV along b and 5.42 eV along c. In between, the strongest absorption falls back to 2.0 per μm, at 5.42 eV.", "Up to 12 eV, the mean ε₂, smoothed by 0.1 eV, has peaks of 1.6 at 5.9 eV, 3.9 at 7.6 eV and 6.1 at 10.2 eV."]}, "run_times": {"this_property": ["HSE06 single point with band energies (44 atoms, 8 k-points, bands at 4 k-points): 35 s on 32 vCPUs (AMD EPYC).", "r²SCAN single point with independent-particle optics (44 atoms, 24 k-points, 12-point k-mesh for the optics, 404 bands, k·p interpolation between the k-points): 86 s on 16 vCPUs (AMD EPYC).", "r²SCAN single point with independent-particle optics (44 atoms, 24 k-points, 1 k-point for the optics, 162 empty bands): 32 s on 16 vCPUs (AMD EPYC).", "Together these used 50 vCPU-minutes."]}}